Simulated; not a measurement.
{"layers_of": "Cp", "formula": "C5H5", "series": "Only the coverage changes.", "abbreviations": {"Cp": "cyclopentadienyl, C5H5"}, "face": "Ru(0001)", "about": "Part of a network of reactions for the thermal atomic layer deposition of Ru on itself. The slab was cut from the crystal at rev-vdW-DF2's lattice (a = 2.711, c = 4.276 Å), and is 6.4 Å thick, with its lowest 50% of atoms held. In rev-vdW-DF2's tests of this slab with Cl, CO and an adatom, a finer k-mesh than the energies' moved an energy of adsorption by up to 0.01 eV (0.5%), a wider cell (where the site was the same) by 0.01 eV (0.6%), and more held layers by 0.07 eV (3.3%), where the percentages are of those energies' mean size.", "method": "Plane-wave PAW DFT in our DFT code. rev-vdW-DF2 made the structures and vibrations, from starts that learned potentials proposed, and r²SCAN+rVV10, optB88-vdW and RPBE are single points on those structures. optB88-vdW is close kin to rev-vdW-DF2, so their agreement shows little. RPBE has no dispersion, so it binds large fragments too weakly, to the slab and to each other. A star marks what is adsorbed. Energies are electronic, with no zero-point energy unless they say so. PET-MAD ran with D3 dispersion. The slab is Ru64, with its lowest 32 atoms held, in a cell of 1.02 nm² by 22.5 Å, with a dipole correction. Its k-mesh is 2×2 shifted for structures and 3×3 shifted for energies, which are extrapolated from a Gaussian smearing of 0.2 eV. Each energy had a search for lower electronic states. rev-vdW-DF2's also tested for a magnet, and the other methods have spin only where it found one. Each layer is the lowest that was found with every copy whole and touching the slab, and with no atom of the slab over about 1.8 Å from its site. It has to repeat with the cell, so an order that doesn't fit is missed. Copies may not come within bonding distance, of about 1.25 single bonds, except by metal, Si or B atoms, or as bare P. Nothing here tests a layer against breaking up, or against a compound of the film. The cell holds only a few copies, and some counts can't pack evenly in it. So where the binding jumps, and by how much, depends on the cell as well as on the ligand. ", "known_errors": ["Against 9 binding energies of H, O and small molecules on Ru, Rh and Ir, derived from measurements, the mean absolute error was 0.33 eV (29% of the mean size) in rev-vdW-DF2, 0.49 (43%) in r²SCAN+rVV10, 0.33 (29%) in optB88-vdW and 0.29 (25%) in RPBE. In rev-vdW-DF2, all of them were too strong. RPBE's error is mostly that of NH₃ and two alkanes, which it binds too weakly or not at all. In rev-vdW-DF2, 7 differences between them of over 0.2 eV (0.61 on average) were 25% off, and 100% had the right sign. So rev-vdW-DF2 missed our pass mark (0.2 eV and 25%, with differences under 50% off and 85% right in sign). Trends between faces are barely tested. No measured case had a halogen, a precursor or a large ligand, or was on Mo or a compound.", "Against the 7 densest layers seen in vacuum on Ru and Rh, the mean absolute error was 0.10 of a layer (17% of the mean size) in rev-vdW-DF2, 0.14 (23%) in r²SCAN+rVV10, 0.10 (17%) in optB88-vdW and 0.08 (14%) in RPBE. Ours end where one more molecule binds by under 30 kT, partly at assumed temperatures, and Cl's and Br's were 56% and 31% too dense in rev-vdW-DF2, though slow sticking may limit the measured ones. Against 2 measured falls of binding with coverage on Ru, the mean absolute error was 0.18 eV (41% of the mean size) in rev-vdW-DF2, 0.15 (34%) in r²SCAN+rVV10, 0.18 (40%) in optB88-vdW and 0.07 (16%) in RPBE. So rev-vdW-DF2 met our pass mark (20% in the layers, and 0.2 eV and 50% in the falls). No measured case was of a large ligand, or on Mo or a compound.", "For 42 random fragments and faces, a search twice as long from another seed differed by 0.010 eV a copy on average over 216 counts (4% of their mean change with coverage), and 0.24 at worst, where no atom of the slab had moved by over 0.8 Å. Where one had, it was 0.037 eV a copy on average over 69 counts (11% of their mean change with coverage), and 0.23 at worst.", "In 54 random cases with no spin in the narrower cells, VASP's r²SCAN+rVV10 gave the changes in a copy's mean energy with coverage within 0.011 eV of this program's on average (2.4% of their mean size), and 0.05 eV at worst."], "search": "At each count the learned potential PET-MAD began 64 to 96 relaxations, of ordered and random arrangements and of changes to the lowest. Another learned potential also ranked the lowest, with short anneals. DFT relaxed up to 4 of each count, and a lower one may exist.", "reaction": "5 CH4(g) → (Cp)* + 7.5 H2(g)", "how_to_read": "A further copy's energy is the mean for those added since the row before. Structures have z from the clean slab's highest atom, and leave out H. Distances between copies leave out H.", "clean_face_in_rev-vdW-DF2": {"sides_Å": [[10.84, 0.0], [-5.42, 9.39]], "repeats_of_its_smallest_cell": 16, "work_function_eV": 5.3, "highest_atoms_Å": "Ru 0.01 1.56 -2.06; Ru -1.35 3.91 -2.06; Ru -2.70 6.26 -2.06; Ru -4.06 8.60 -2.06; Ru 2.72 1.56 -2.06; Ru 1.36 3.91 -2.06; Ru 0.01 6.26 -2.06; Ru -1.35 8.60 -2.06; Ru 5.43 1.56 -2.06; Ru 4.07 3.91 -2.06; Ru 2.72 6.26 -2.06; Ru 1.36 8.60 -2.06; Ru 8.14 1.56 -2.06; Ru 6.78 3.91 -2.06; Ru 5.43 6.26 -2.06; Ru 4.07 8.60 -2.06; Ru 1.36 0.78 0.00; Ru 0.00 3.13 0.00; Ru -1.35 5.48 0.00; Ru -2.71 7.82 0.00; Ru 4.07 0.78 0.00; Ru 2.71 3.13 0.00; Ru 1.36 5.48 0.00; Ru 0.00 7.82 0.00; Ru 6.78 0.78 0.00; Ru 5.42 3.13 0.00; Ru 4.07 5.48 0.00; Ru 2.71 7.82 0.00; Ru 9.49 0.78 0.00; Ru 8.13 3.13 0.00; Ru 6.78 5.48 0.00; Ru 5.42 7.82 0.00"}, "layers": [{"copies": 1, "per_nm²": 1.0, "each_further_copy_eV": {"rev-vdW-DF2": 3.56, "r²SCAN+rVV10": 4.03, "optB88-vdW": 3.68, "RPBE": 5.51, "range": "1.95 eV, 46% of their mean size (0.47 eV without RPBE)", "signs": "agree"}, "in_rev-vdW-DF2": {"copies_by_their_bonds": {"C to 1 Ru (×5)": 1}, "bonds_to_the_slab_Å": {"C–Ru": "2.17 to 2.39"}, "mean_bader_charge_e": -0.32, "work_function_eV": 4.46, "largest_move_of_a_slab_atom_Å": 0.08, "structure_Å": "C 10.19 -1.16 2.20; C 9.54 0.16 2.18; C 10.59 1.15 2.14; C 11.89 0.48 2.13; C 11.61 -0.96 2.17"}}, {"copies": 2, "per_nm²": 2.0, "each_further_copy_eV": {"rev-vdW-DF2": 3.73, "r²SCAN+rVV10": 4.2, "optB88-vdW": 3.86, "RPBE": 5.87, "range": "2.14 eV, 48% of their mean size (0.47 eV without RPBE)", "signs": "agree"}, "mean_of_all_copies_eV": {"rev-vdW-DF2": 3.64, "r²SCAN+rVV10": 4.11, "optB88-vdW": 3.77, "RPBE": 5.69}, "in_rev-vdW-DF2": {"copies_by_their_bonds": {"C to 1 Ru (×5)": 1, "C to 1 Ru (×4); C to 2 Ru": 1}, "bonds_to_the_slab_Å": {"C–Ru": "2.16 to 2.54"}, "to_the_nearest_other_copy_Å": "3.47", "mean_bader_charge_e": -0.4, "work_function_eV": 3.96, "largest_move_of_a_slab_atom_Å": 0.09, "structure_Å": "C -5.02 7.70 2.17; C -3.56 7.50 2.21; C -2.93 8.79 2.19; C -3.98 9.83 2.12; C -5.25 9.12 2.10; C -0.29 3.49 2.14; C -1.25 4.62 2.19; C -0.50 5.85 2.18; C 0.93 5.52 2.14; C 1.03 4.08 2.10"}}, {"copies": 3, "per_nm²": 2.9, "each_further_copy_eV": {"rev-vdW-DF2": 4.22, "r²SCAN+rVV10": 4.78, "optB88-vdW": 4.31, "RPBE": 6.41, "range": "2.19 eV, 44% of their mean size (0.56 eV without RPBE)", "signs": "agree"}, "mean_of_all_copies_eV": {"rev-vdW-DF2": 3.83, "r²SCAN+rVV10": 4.33, "optB88-vdW": 3.95, "RPBE": 5.93}, "in_rev-vdW-DF2": {"copies_by_their_bonds": {"C to 1 Ru (×5)": 2, "C to 1 Ru (×4)": 1}, "bonds_to_the_slab_Å": {"C–Ru": "2.16 to 2.42"}, "to_the_nearest_other_copy_Å": "3.20 to 3.66", "mean_bader_charge_e": -0.49, "work_function_eV": 3.64, "largest_move_of_a_slab_atom_Å": 0.1, "structure_Å": "C 1.88 5.87 2.12; C 2.98 4.91 2.08; C 4.24 5.60 2.15; C 3.94 7.02 2.13; C 2.51 7.21 2.16; C 9.84 3.53 2.11; C 8.51 2.89 2.11; C 8.75 1.44 2.15; C 10.17 1.20 2.18; C 10.86 2.51 2.17; C -2.08 9.89 2.18; C -2.87 8.65 2.17; C -1.96 7.54 2.16; C -0.57 8.05 2.12; C -0.69 9.52 2.16"}}, {"copies": 4, "per_nm²": 3.9, "each_further_copy_eV": {"rev-vdW-DF2": 4.8, "r²SCAN+rVV10": 5.21, "optB88-vdW": 5.0, "RPBE": 7.79, "range": "2.99 eV, 52% of their mean size (0.41 eV without RPBE)", "signs": "agree"}, "mean_of_all_copies_eV": {"rev-vdW-DF2": 4.08, "r²SCAN+rVV10": 4.55, "optB88-vdW": 4.21, "RPBE": 6.4}, "in_rev-vdW-DF2": {"copies_by_their_bonds": {"C to 1 Ru (×5)": 4}, "bonds_to_the_slab_Å": {"C–Ru": "2.13 to 2.48"}, "to_the_nearest_other_copy_Å": "3.21", "mean_bader_charge_e": -0.51, "work_function_eV": 3.6, "largest_move_of_a_slab_atom_Å": 0.11, "structure_Å": "C -5.23 8.23 2.14; C -4.64 9.58 2.20; C -3.22 9.43 2.16; C -2.88 8.01 2.10; C -4.14 7.30 2.05; C -1.43 2.60 2.05; C -0.17 3.32 2.10; C -0.51 4.74 2.16; C -1.93 4.89 2.20; C -2.52 3.54 2.14; C 0.17 9.22 2.05; C 0.43 7.81 2.14; C 1.89 7.64 2.20; C 2.48 8.95 2.16; C 1.42 9.95 2.10; C 3.14 3.11 2.14; C 4.61 2.95 2.20; C 5.19 4.26 2.16; C 4.13 5.26 2.10; C 2.88 4.53 2.05"}}], "denser_layers": "With 5 copies PET-MAD's relaxations left no such layer: two copies came within bonding distance (26 starts); a copy rose out of contact with the slab (6 starts). DFT didn't try that count. So the last row is where the search ended, and a real layer may saturate before or after it.", "whether_the_methods_agree_on_further_copies": {"margin_eV": 0.05, "on_each_member's_sign": {"agree": 4, "disagree": 0}, "on_each_pair's_order": {"agree": 6, "disagree": 0}}, "run_times": ["a search for a fragment's layers with the learned potential PET-MAD (124 atoms): 1,651 s on 16 vCPUs (AMD EPYC).", "anneals by molecular dynamics, and relaxations with a learned potential, and not DFT, 4 runs (74 to 104 atoms): 37 to 109 s each on one shared H100.", "relaxations with a learned potential, and not DFT, 4 runs (74 to 104 atoms): 1 to 2 s each on one shared H100.", "rev-vdW-DF2 relaxation of a slab in our DFT code, 14 runs (64 to 104 atoms): 29 to 364 s each on 16 vCPUs (AMD EPYC).", "rev-vdW-DF2 single point on a slab in our DFT code, with a search for lower electronic states, 6 runs (64 to 104 atoms): 16 to 429 s each on 16 vCPUs (AMD EPYC).", "r²SCAN+rVV10 single point on a slab in our DFT code, with a search for lower electronic states, 5 runs (64 to 104 atoms): 130 to 218 s each on 16 vCPUs (AMD EPYC).", "optB88-vdW single point on a slab in our DFT code, with a search for lower electronic states, 5 runs (64 to 104 atoms): 32 to 86 s each on 16 vCPUs (AMD EPYC).", "RPBE single point on a slab in our DFT code, with a search for lower electronic states, 5 runs (64 to 104 atoms): 24 to 50 s each on 16 vCPUs (AMD EPYC)."]}